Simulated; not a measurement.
{"material": "amorphous Si₈₁P₁₉ oxide", "family": "silicate glasses and oxynitrides", "design": {"base": "Si", "second": "P", "second_percent": 19, "third": null, "third_percent": 0, "fourth": null, "fourth_percent": 0, "nitrogen": 0}, "nominal_atomic_percent": {"O": 67.69, "P": 6.14, "Si": 26.17}, "method": "One cell of this glass, which learned potentials quenched from the melt and DFT then relaxed. One cell's values scatter about the glass's. Springs kept the hot anions from pairing. So fast a quench leaves more disorder than a real glass has, and the composition may really crystallise or unmix. VASP then calculated the cells in r²SCAN+rVV10 at one k-point, without spin. A learned potential proposes how the ions follow a strain or a field, and directions in which it slides are pinned. That can leave one cell's modulus a fifth too high. The moduli are Voigt's averages, an upper bound. Neighbours are counted within 1.32 times the cation's usual distance to its three nearest anions, and their means are over the cations. The mean bond length averages each kind of bond's median. The formation energy is from the elements' crystals and molecules, with no correction. The electrons' responses are plain r²SCAN's. The spectrum is of independent electrons on a finer mesh, with the empty bands raised by HSE06's shift. Tauc's line is fitted where α is 30,000 to 200,000 per cm, and no gap is given where it ends well below the cells' lowest transitions. The index is at 633 nm, from ε∞ in a finite field, with that spectrum's dispersion.", "check_against_measurements": {"summary": "Against measurements on dense films and bulk glasses of oxides and oxynitrides, this method's mean error, and its root-mean-square error in a change, were: density 1% low and 5% (45 cases); Young's modulus 18% low and 21% (29 cases); index 1% high and 3% (34 cases); dielectric constant κ 3% low and 37% (76 cases); Tauc gap 13% low and 23% (31 cases, and 1 with no value). Over amorphous materials of all sorts, they were 1% high and 2% for 50 bond lengths, and 1% high and 13% for 53 coordination numbers. No formation energy or thermal conductivity was compared.", "properties": {"density": {"bar": "met", "least_change_taken_as_resolved": "12%"}, "Young's modulus": {"bar": "missed, with an error in a change of 21% (23% among films), against a bar of 11% and 64% for predicting no change", "least_change_taken_as_resolved": "26%"}, "refractive index": {"bar": "missed, with an error in a change of 4.1% among films, against a bar of 3.5% and 19% for predicting no change", "least_change_taken_as_resolved": "7%"}, "dielectric constant κ": {"bar": "missed, with an error in a change of 37% (45% among films), against a bar of 15% and 90% for predicting no change", "least_change_taken_as_resolved": "45%"}, "Tauc gap": {"bar": "missed, with an error in a change of 23%, against a bar of 9% and 39% for predicting no change", "least_change_taken_as_resolved": "26%"}, "mean bond length": {"bar": "missed, with an error in a change of 2.7% among films, against a bar of 2% and 22% for predicting no change", "least_change_taken_as_resolved": "4%"}, "mean coordination number": {"bar": "missed, with an error in a change of 13% (15% among films), against a bar of 10% and 69% for predicting no change", "least_change_taken_as_resolved": "17%"}}}, "atoms_in_the_cell": {"O": 67, "P": 6, "Si": 26}, "density_g_per_cm3": 2.503, "youngs_modulus_gpa": 78.375, "mean_coordination": 4.031, "mean_bond_length_angstrom": 1.612, "formation_energy_ev_per_atom": -2.802, "static_dielectric_constant": 4.386, "refractive_index": 1.519, "tauc_gap_ev": 7.869, "bulk_modulus_gpa": 52.701, "shear_modulus_gpa": 31.296, "electronic_dielectric_constant": 2.282, "hse06_gap_between_levels_at_gamma_ev": 6.417, "failures": [], "structure_from_the_learned_potential": {"cubic_cell_side_angstrom": 10.957, "positions_angstrom": {"O": [[9.428, 4.823, 3.339], [9.945, 5.428, 0.516], [7.332, 5.416, 7.889], [8.79, 7.752, 4.461], [2.18, 10.56, 1.98], [0.406, 7.373, 4.953], [6.725, 6.906, 2.901], [8.97, 3.443, 5.497], [7.598, 7.967, 7.87], [0.281, 6.575, 2.506], [5.072, 6.205, 8.724], [6.869, 1.203, 2.035], [10.925, 0.551, 1.308], [7.662, 9.744, 5.911], [2.615, 9.93, 4.437], [9.036, 9.974, 2.311], [5.377, 9.379, 9.716], [5.241, 2.697, 0.536], [5.066, 10.826, 0.833], [9.066, 7.726, 1.338], [9.365, 0.784, 5.644], [9.645, 9.68, 10.789], [2.212, 2.07, 1.193], [10.11, 2.618, 0.398], [9.764, 2.21, 7.702], [6.038, 3.961, 9.407], [4.407, 5.816, 2.11], [10.328, 9.071, 6.498], [3.084, 4.766, 8.778], [9.485, 10.609, 8.368], [2.532, 6.391, 3.737], [9.212, 1.439, 3.14], [8.971, 3.925, 9.54], [2.902, 3.867, 2.976], [7.453, 0.99, 7.369], [0.451, 7.506, 0.088], [3.342, 6.108, 6.707], [2.924, 3.612, 5.833], [1.019, 0.0, 7.704], [0.928, 4.349, 7.266], [6.997, 0.994, 4.653], [9.428, 6.569, 6.599], [0.61, 4.391, 9.723], [0.484, 2.434, 5.6], [3.52, 10.861, 8.45], [6.29, 5.434, 0.604], [1.623, 0.426, 10.246], [7.411, 3.308, 3.564], [7.292, 9.414, 0.68], [1.888, 6.775, 9.205], [2.052, 1.395, 3.71], [3.595, 8.101, 8.18], [0.781, 4.808, 4.643], [5.293, 4.31, 7.047], [8.294, 1.563, 9.819], [6.382, 7.567, 5.525], [5.27, 7.979, 0.976], [4.38, 1.665, 2.687], [0.276, 10.629, 3.69], [2.103, 2.31, 8.57], [7.531, 5.373, 4.894], [5.459, 9.517, 7.193], [9.515, 6.329, 9.106], [4.631, 5.069, 4.613], [2.427, 8.927, 10.473], [0.394, 8.694, 8.873], [7.676, 3.28, 0.526]], "P": [[8.812, 9.231, 0.93], [8.875, 2.789, 10.621], [5.903, 5.01, 8.284], [1.861, 10.77, 3.531], [1.378, 8.068, 9.927], [8.442, 4.275, 4.259]], "Si": [[10.115, 5.041, 9.922], [4.382, 9.466, 8.429], [6.712, 8.683, 6.674], [3.61, 5.271, 3.363], [6.238, 3.897, 0.092], [7.371, 6.943, 4.389], [4.017, 4.793, 6.083], [3.321, 6.458, 8.336], [2.108, 0.676, 8.724], [9.969, 7.759, 5.619], [5.368, 1.329, 1.466], [1.302, 3.823, 5.793], [9.936, 2.234, 6.087], [5.695, 9.403, 0.315], [5.728, 6.583, 1.65], [7.804, 0.369, 5.899], [0.942, 6.262, 3.937], [7.63, 1.703, 3.342], [1.717, 3.912, 8.636], [2.897, 2.306, 2.64], [8.769, 1.077, 8.337], [10.423, 6.805, 1.167], [10.113, 0.206, 2.618], [10.811, 9.837, 7.848], [8.491, 6.611, 7.899], [1.495, 0.644, 0.849]]}}, "structure_relaxed_by_dft": {"cubic_cell_side_angstrom": 10.966, "positions_angstrom": {"O": [[9.454, 4.839, 3.361], [9.93, 5.433, 0.524], [7.329, 5.425, 7.893], [8.799, 7.759, 4.465], [2.177, 10.567, 1.996], [0.407, 7.367, 4.959], [6.737, 6.911, 2.898], [8.982, 3.451, 5.5], [7.6, 7.98, 7.871], [0.279, 6.59, 2.507], [5.074, 6.201, 8.729], [6.879, 1.217, 2.037], [10.942, 0.551, 1.304], [7.662, 9.758, 5.909], [2.602, 9.944, 4.453], [9.038, 9.997, 2.297], [5.384, 9.395, 9.72], [5.242, 2.698, 0.538], [5.083, 10.834, 0.84], [9.077, 7.751, 1.335], [9.372, 0.788, 5.653], [9.669, 9.698, 10.799], [2.237, 2.06, 1.188], [10.093, 2.612, 0.416], [9.77, 2.21, 7.714], [6.045, 3.967, 9.409], [4.419, 5.819, 2.105], [10.334, 9.071, 6.508], [3.081, 4.77, 8.813], [9.488, 10.61, 8.378], [2.536, 6.405, 3.724], [9.227, 1.447, 3.147], [8.975, 3.92, 9.554], [2.913, 3.87, 2.977], [7.456, 0.989, 7.378], [0.436, 7.488, 0.067], [3.345, 6.096, 6.717], [2.933, 3.597, 5.845], [1.011, 0.002, 7.711], [0.937, 4.356, 7.278], [7.008, 1.009, 4.655], [9.428, 6.57, 6.602], [0.598, 4.395, 9.737], [0.487, 2.437, 5.615], [3.516, 10.864, 8.453], [6.297, 5.441, 0.596], [1.631, 0.411, 10.253], [7.436, 3.324, 3.562], [7.313, 9.421, 0.654], [1.875, 6.785, 9.192], [2.052, 1.396, 3.712], [3.602, 8.102, 8.202], [0.805, 4.812, 4.651], [5.299, 4.307, 7.055], [8.302, 1.562, 9.831], [6.39, 7.566, 5.53], [5.291, 7.988, 0.97], [4.391, 1.666, 2.698], [0.275, 10.642, 3.69], [2.094, 2.313, 8.583], [7.545, 5.377, 4.894], [5.454, 9.522, 7.191], [9.505, 6.332, 9.118], [4.633, 5.076, 4.613], [2.413, 8.912, 10.499], [0.395, 8.705, 8.886], [7.671, 3.279, 0.513]], "P": [[8.825, 9.25, 0.922], [8.873, 2.788, 10.633], [5.906, 5.012, 8.286], [1.857, 10.784, 3.543], [1.368, 8.062, 9.931], [8.461, 4.286, 4.267]], "Si": [[10.111, 5.046, 9.938], [4.386, 9.471, 8.433], [6.713, 8.695, 6.671], [3.615, 5.281, 3.357], [6.233, 3.903, 0.086], [7.377, 6.948, 4.388], [4.024, 4.784, 6.082], [3.319, 6.457, 8.345], [2.105, 0.677, 8.728], [9.981, 7.761, 5.622], [5.377, 1.332, 1.472], [1.312, 3.823, 5.804], [9.945, 2.24, 6.096], [5.708, 9.414, 0.31], [5.739, 6.591, 1.648], [7.808, 0.374, 5.902], [0.945, 6.264, 3.934], [7.644, 1.716, 3.342], [1.714, 3.915, 8.657], [2.905, 2.308, 2.646], [8.775, 1.073, 8.348], [10.425, 6.809, 1.168], [10.124, 0.216, 2.615], [10.816, 9.841, 7.856], [8.489, 6.62, 7.903], [1.506, 0.636, 0.848]]}}, "run_times": ["melt and quench on the learned potential PET-MAD-S 1.6, 6 runs (99 atoms): 4,396 to 11,660 s each on 4 vCPUs (AMD EPYC, Intel Xeon).", "r²SCAN+rVV10 relaxation in VASP, 6 runs (99 atoms): 253 to 893 s each on 16 vCPUs (AMD EPYC, Intel Xeon).", "r²SCAN response to a field in VASP, 4 runs (99 atoms): 623 to 1,872 s each on 16 vCPUs (AMD EPYC, Intel Xeon).", "r²SCAN response to a field in VASP (again, by damped steps, as the Born charges had missed their sum rule), 4 runs (99 atoms): 1,149 to 2,749 s each on 16 vCPUs (AMD EPYC, Intel Xeon).", "r²SCAN+rVV10 force constants in VASP, 4 runs (99 atoms): 405 to 926 s each on 16 vCPUs (AMD EPYC, Intel Xeon).", "r²SCAN+rVV10 elastic constants in VASP, 6 runs (99 atoms): 726 to 920 s each on 16 vCPUs (AMD EPYC, Intel Xeon).", "HSE06 levels in VASP, 4 runs (99 atoms): 120 to 220 s each on 16 vCPUs (AMD EPYC, Intel Xeon).", "r²SCAN optical spectrum in VASP, 4 runs (99 atoms): 397 to 536 s each on 16 vCPUs (AMD EPYC, Intel Xeon)."]}